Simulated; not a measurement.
{"formula": "LaPtTe", "space_group": "C2/m", "property": "band gap", "method": {"name": "HSE06, without phonons or spin–orbit coupling, but for the values that name the coupling", "program": "dft", "known_error": "In our tests on nine compounds of Pd, Pt or Ir without moments, none an oxide, fluoride or chloride, HSE06 missed the measured gap by 0.3 eV on average, either way."}, "notes": ["The change that spin–orbit coupling makes to the gap is from HSE06 made self-consistent with it.", "Coordinates of k are in the reciprocal axes of the conventional cell."], "caution": "The crystal's structure or ground state is in some doubt; see the notes after the results.", "structure": {"cell": {"a": 11.304, "b": 4.4, "c": 6.724, "beta": 95.54}, "sites": [["La", "4i", 0.1221, 0, 0.1928], ["Pt", "4i", 0.4228, 0, 0.1364], ["Te", "4i", 0.1618, 0, 0.6901]], "relaxed_in": "r²SCAN+rVV10", "starting_structure": "a calculated one from the Alexandria database"}, "values": {"band_gap_eV": 0.07, "gap_type": "indirect", "valence_top_at": "zone-boundary point k = (1, 0, 0)", "conduction_bottom_at": "zone-boundary point k = (0, 0, 0.5)", "least_direct_gap_eV": 0.88, "least_direct_gap_at": "zone-boundary point k = (0, 0, 0.5)", "band_gap_with_spin_orbit_eV": 0.07, "least_direct_gap_with_spin_orbit_eV": 0.83}, "ground_state": {"method": "r²SCAN+rVV10", "program": "dft", "energy_above_hull_meV_per_atom": 116, "band_gap_eV": 0.0, "band_gap_with_spin_orbit_eV": 0.0, "magnetic_order": "none"}, "notes_on_the_results": {"notes": ["The remaining notes are on the crystal's structure and ground state.", "The ground state's bands, in r²SCAN+rVV10, touch or overlap only slightly, and that functional can close a real gap."]}, "run_times": {"this_property": ["HSE06 single point with band energies, 4 runs (6 atoms): from 14 s (72 k-points, bands at 6 k-points) to 17 s (108 k-points, bands at 5 k-points) on 16 vCPUs (AMD EPYC), summing to 61 s.", "HSE06 single point, 2 runs (6 atoms): 11 s (108 k-points) and 11 s (72 k-points) on 16 vCPUs (AMD EPYC).", "HSE06+SOC single point with band energies, 2 runs (6 atoms, 72 k-points): 3.5 min (bands at 5 k-points) and 4.3 min (bands at 1 k-point) on 16 vCPUs (Intel Xeon).", "Together these used 2.5 vCPU-hours."]}}